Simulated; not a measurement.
{"formula": "KCuThSeS2", "space_group": "Cmcm", "property": "effective masses", "method": {"name": "r²SCAN+rVV10 without spin–orbit coupling or phonons, as the bare bands' conductivity masses, averaged over each edge's carriers at 300 K", "program": "The DFT code and BoltzTraP2 26.3.1", "known_error": "We have no test on the bands of thorium, whose masses depend strongly on the functional."}, "notes": ["A carrier's mass is the harmonic mean over directions.", "The distance to the next band is the least at one k-point, among the states within 0.1 eV of the edge.", "Values are capped at 50 mₑ. A heavier mass is only rough, and the interpolation's noise can make it far too light.", "In reality an actinide's 5f bands are much changed by spin–orbit coupling and by correlation, which are left out, so the figures for any edge that is made of them are only a rough guide.", "Coordinates of k are in the reciprocal axes of the conventional cell.", "The remaining notes are on the crystal's structure and ground state.", "r²SCAN+rVV10 puts Cu's and Ag's filled d levels too high, so such a compound's gap is typically 0.6 to 1.1 eV too narrow, and can close."], "values": {"electron_mass_mₑ": 1.2, "electron_masses_by_direction_mₑ": {"along a": 0.81, "along b": 1.4, "along c": 1.9}, "electron_density_of_states_mass_mₑ": 1.2, "effective_density_of_conduction_states_at_300_K_per_cm3": 3.4e+19, "conduction_bottom_at": "zone-boundary point k = (0, 1, 0)", "distance_to_the_next_conduction_band_eV": 0.13, "hole_mass_mₑ": 1.2, "hole_masses_by_direction_mₑ": {"along a": 0.48, "along c": 2.3, "along b": "over 50"}, "hole_density_of_states_mass_mₑ": 2.9, "effective_density_of_valence_states_at_300_K_per_cm3": 1.2e+20, "valence_top_at": "Γ", "distance_to_the_next_valence_band_eV": 0.09}, "structure": {"cell": {"a": 4.097, "b": 14.015, "c": 10.794}, "sites": [["K", "4c", 0, 0.2436, 0.25], ["Cu", "4c", 0, 0.5289, 0.25], ["Th", "4a", 0, 0, 0], ["Se", "4c", 0, 0.9236, 0.25], ["S", "8f", 0, 0.378, 0.5738]], "relaxed_in": "r²SCAN+rVV10", "starting_structure": "a calculated one from the Open Quantum Materials Database"}, "ground_state": {"method": "r²SCAN+rVV10", "program": "dft", "energy_above_hull_meV_per_atom": 5, "magnetic_order": "none"}, "notes_on_the_results": {"notes": ["The valence band comes within 0.02 eV of its top at the zone-boundary point k = (0, 1, 0) too.", "Holes, whose edge lies at Γ: 0.48 mₑ along a, 2.29 along c and 440 along b, with a harmonic mean of 1.19. Their band comes within 0.02 eV of that edge at the zone-boundary point k = (0, 1, 0), where the gap counts as direct. Their density-of-states mass, with all bands and valleys, is 2.91 mₑ. At the edge's own wavevector, the next band lies 0.24 eV lower. Among the states within 0.1 eV of the edge, that vertical distance falls to about 0.09 eV."]}, "run_times": {"this_property": ["r²SCAN+rVV10 single point with band energies, 5 runs (12 atoms, 48 k-points): from 20 s (bands at 42 k-points) to 37 s (bands at 320 k-points) on 16 vCPUs (Intel Xeon), summing to 2.4 min.", "r²SCAN+rVV10 single point with band energies, 2 runs (12 atoms, 48 k-points): 19 s (bands at 1 k-point) and 24 s (bands at 18 k-points) on 4 vCPUs (Intel Xeon).", "BoltzTraP2, band interpolation and Boltzmann transport (12 atoms, 8 bands, 396 irreducible k-points): 14 s on 4 vCPUs (AMD EPYC).", "Together these used 43 vCPU-minutes."]}}